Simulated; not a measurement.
{"formula": "Rh4Zn2GaSn", "space_group": "P4/mmm", "property": "orbital make-up of the electronic states", "method": {"name": "r²SCAN, with Löwdin's projections of the states", "program": "our DFT code", "known_error": "In our tests on 61 crystals, our DFT code and VASP agreed within 0.05 eV on a centre and 1 point on a share nine times in ten, but another choice of orbitals often changes a share by 10 to 60% of itself, and typically moves a centre by 0.1 eV, or by 0.3 for an early metal's d and 0.7 for a metal's p."}, "notes": ["Our DFT code projects the states on free atoms' orbitals, made orthogonal by Löwdin's method, and our own script averages over energy, so counts and shares are approximate.", "A shell's centre is the mean energy of the middle 80% of its filled states, over all its element's atoms, and its marks are the means around their 10% and 90% points. Its count includes its share of the bonds, so a formally empty shell has one too.", "In our tests against measurement (in arXiv:1505.05245 and arXiv:2007.11150), r²SCAN put the d states of Zn and Cd 1.6 to 3.2 eV too high.", "Energies are from the Fermi level, and states are counted down to −12 eV, or −17 for Zn 3d, Ga 4s, Ga 4p, Sn 5s and Sn 5p. A shell may have gaps between its marks, so its centre is a mean and needn't be a level. Weight in a distant band can pull a mark far out, and the centre too.", "Densities of states are of both spins, and are converged to about 5%, except beside narrow peaks and in dips. Those at the Fermi level are averaged over about 0.1 eV, so beside a steep edge they take in its tail.", "The rest of the states lies in shells that aren't named, such as most elements' outer s, or in no orbital, as between the atoms. Most metals' empty p shells aren't projected on, so their neighbours' counts and shares take in part of that weight.", "These states are calculated without spin–orbit coupling, which would split Sn 5p."], "values": {"filled_shells": {"Rh 4d": {"electrons_per_atom": 8.6, "centre_eV": -2.71, "lower_mark_eV": -5.2, "upper_mark_eV": -1.2}, "Zn 3d": {"electrons_per_atom": 10.0, "centre_eV": -7.49, "lower_mark_eV": -7.7, "upper_mark_eV": -6.6}, "Ga 4s": {"electrons_per_atom": 1.2, "centre_eV": -7.64, "lower_mark_eV": -8.9, "upper_mark_eV": -3.9}, "Ga 4p": {"electrons_per_atom": 2.3, "centre_eV": -4.18, "lower_mark_eV": -7.2, "upper_mark_eV": -1.6}, "Sn 5s": {"electrons_per_atom": 1.3, "centre_eV": -8.99, "lower_mark_eV": -10.5, "upper_mark_eV": -4.4}, "Sn 5p": {"electrons_per_atom": 2.8, "centre_eV": -4.7, "lower_mark_eV": -7.4, "upper_mark_eV": -1.9}}, "states_at_the_fermi_level_per_eV_per_atom": 0.16, "mean_states_per_eV_per_atom_in_ranges_from_the_fermi_level": {"−1.5 to 0 eV": 0.59, "−0.3 to 0 eV": 0.2, "0 to 0.3 eV": 0.17, "0 to 1.5 eV": 0.39}, "shares_at_the_fermi_level_percent": {"Rh 4d": 65, "Sn 5p": 10, "Ga 4p": 8, "Sn 5s": 2, "Ga 4s": 1, "Zn 3d": 1, "the rest": 13}, "states_at_the_fermi_level_per_eV_per_atom_of_its_element": {"Rh 4d": 0.21, "Zn 3d": 0.007, "Ga 4s": 0.018, "Ga 4p": 0.1, "Sn 5s": 0.02, "Sn 5p": 0.13}}, "structure": {"cell": {"a": 4.306, "c": 6.093}, "sites": [["Rh", "4i", 0, 0.5, 0.258], ["Zn", "1a", 0, 0, 0], ["Zn", "1d", 0.5, 0.5, 0.5], ["Ga", "1b", 0, 0, 0.5], ["Sn", "1c", 0.5, 0.5, 0]], "relaxed_in": "r²SCAN", "starting_structure": "a calculated one from the Open Quantum Materials Database"}, "ground_state": {"method": "r²SCAN", "program": "our DFT code", "energy_above_hull_meV_per_atom": 0, "magnetic_order": "none"}, "notes_on_the_results": {"notes": ["Within 1.5 eV of the Fermi level the density of states, per eV and atom and averaged over about 0.1 eV, is highest (1.74) at the lower end of that range. Within 1.5 eV of the Fermi level it is lowest (0.16) at +0.05 eV."]}, "run_times": {"this_property": ["Our DFT code, r²SCAN single point with density of states (8 atoms, 384 k-points, 2,475-point k-mesh for the density of states): 52 s on 4 vCPUs (AMD EPYC)."]}}